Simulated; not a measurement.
{"formula": "Cu2ZnSiTe2Se2", "space_group": "Fmm2", "property": "Seebeck coefficient against doping and temperature", "of": {"carriers": "holes"}, "method": {"name": "Boltzmann equation at a constant relaxation time, on HSE06's bands with spin–orbit coupling, as our own script fitted them to its levels and r²SCAN's", "program": "The DFT code and BoltzTraP2 26.3.1", "known_error": "In our tests on 16 doped crystals with gaps under 1 eV in r²SCAN, it missed 66 measured coefficients by 20 μV/K in the median, and nine in ten by under 70."}, "notes": ["BoltzTraP2 interpolated the bands from 275 k-points that symmetry leaves distinct, and misses further points near the edges by about 1 meV.", "Each mass is that of one parabolic band with as many holes and the same conductivity or Seebeck coefficient. Those are of the holes alone, and count the undoped crystal's own among them.", "The values without an axis are for grains of all orientations side by side.", "While one sign of carrier conducts, the coefficient depends on how the relaxation time changes with energy, and not on its length. The second set of values has scattering in proportion to the density of states, which in doped crystals missed measurements by more, nearly always falling short, and sometimes had the wrong sign.", "Doping only moves the Fermi level in the static crystal's bands, which is crude at 10²¹ per cm³. Phonon drag and polarons are left out, and whether the crystal can be so doped or so heated isn't calculated.", "The remaining notes are on the crystal's structure and ground state.", "r²SCAN puts Cu's and Ag's filled d levels too high, so such a compound's gap is typically 0.6 to 1.1 eV too narrow, and can close."], "caution": "Some of these results are doubtful; see the notes after them.", "structure": {"cell": {"a": 8.094, "b": 8.215, "c": 11.456}, "sites": [["Cu", "8b", 0.25, 0.25, 0], ["Zn", "4a", 0, 0, 0.2297], ["Si", "4a", 0, 0, 0.7298], ["Te", "8c", 0, 0.2421, 0.8653], ["Se", "8d", 0.2351, 0, 0.6103]], "relaxed_in": "r²SCAN", "starting_structure": "a calculated one from the Open Quantum Materials Database"}, "values": {"net_doping_per_cm3": [1e+18, 1e+19, 1e+20, 1e+21], "seebeck_coefficient_microvolt_per_K": {"300 K": [399, 218, 99, 58], "600 K": [549, 357, 197, 96], "900 K": [564, 449, 268, 125]}, "seebeck_coefficient_with_scattering_by_density_of_states_microvolt_per_K": {"300 K": [308, 130, 30, 26], "600 K": [429, 237, 81, 42], "900 K": [277, 314, 141, 60]}, "seebeck_coefficient_by_axis_microvolt_per_K": {"a": {"300 K": [400, 219, 100, 61], "600 K": [553, 360, 201, 98], "900 K": [595, 453, 272, 124]}, "b": {"300 K": [373, 196, 104, 62], "600 K": [548, 358, 211, 116], "900 K": [383, 471, 297, 161]}, "c": {"300 K": [402, 222, 97, 40], "600 K": [538, 345, 177, 77], "900 K": [517, 425, 243, 110]}}, "conductivity_over_relaxation_time_1e18_per_ohm_m_s": {"300 K": [0.08, 0.75, 5.9, 41], "600 K": [0.061, 0.59, 5.3, 40], "900 K": [0.054, 0.5, 4.7, 38]}, "conductivity_over_relaxation_time_by_axis_1e18_per_ohm_m_s": {"a": {"300 K": [0.17, 1.6, 13, 96], "600 K": [0.13, 1.3, 12, 93], "900 K": [0.12, 1.1, 11, 88]}, "b": {"300 K": [0.016, 0.14, 0.91, 7.6], "600 K": [0.011, 0.1, 0.89, 7.9], "900 K": [0.012, 0.091, 0.87, 8.4]}, "c": {"300 K": [0.051, 0.48, 3.9, 18], "600 K": [0.038, 0.37, 3.2, 18], "900 K": [0.032, 0.28, 2.6, 17]}}, "undoped_seebeck_coefficient_microvolt_per_K": {"600 K": -190, "900 K": -162}, "undoped_seebeck_coefficient_with_scattering_by_density_of_states_microvolt_per_K": {"600 K": -549, "900 K": -426}, "undoped_seebeck_coefficient_by_axis_microvolt_per_K": {"a": {"600 K": 8, "900 K": -17}, "b": {"600 K": -668, "900 K": -479}, "c": {"600 K": -286, "900 K": -257}}, "undoped_conductivity_over_relaxation_time_1e18_per_ohm_m_s": {"600 K": 0.00078, "900 K": 0.026}, "undoped_conductivity_over_relaxation_time_by_axis_1e18_per_ohm_m_s": {"a": {"600 K": 0.0013, "900 K": 0.045}, "b": {"600 K": 0.00044, "900 K": 0.015}, "c": {"600 K": 0.00057, "900 K": 0.019}}, "undoped_carriers_of_each_sign_per_cm3": {"600 K": 4700000000000000.0, "900 K": 1.8e+17}, "fermi_level_below_the_valence_band_top_eV": {"300 K": [-0.05, 0.02, 0.12, 0.31], "600 K": [-0.18, -0.06, 0.09, 0.3], "900 K": [-0.34, -0.17, 0.02, 0.28]}, "conductivity_mass_in_electron_masses": {"300 K": [0.35, 0.38, 0.48, 0.69], "600 K": [0.47, 0.47, 0.53, 0.71], "900 K": [0.57, 0.57, 0.6, 0.74]}, "seebeck_mass_in_electron_masses": {"300 K": [0.48, 0.52, 0.77, 2.0], "600 K": [0.77, 0.8, 1.0, 1.7], "900 K": [1.1, 1.1, 1.2, 1.6]}, "highest_power_factor_over_relaxation_time_1e10_W_per_m_K2_s": {"300 K": 14, "600 K": 37, "900 K": 60}, "doping_at_that_power_factor_per_cm3": {"300 K": 1e+21, "600 K": 9e+20, "900 K": 9e+20}, "seebeck_coefficient_at_that_power_factor_microvolt_per_K": {"300 K": 59, "600 K": 103, "900 K": 134}, "with_a_coefficient_of_at_least_100_microvolt_per_K": {"highest_power_factor_over_relaxation_time_1e10_W_per_m_K2_s": {"300 K": 5.8}, "doping_at_that_power_factor_per_cm3": {"300 K": 1e+20}, "seebeck_coefficient_at_that_power_factor_microvolt_per_K": {"300 K": 100}}, "gap_of_these_bands_eV": 0.85}, "ground_state": {"method": "r²SCAN", "program": "dft", "energy_above_hull_meV_per_atom": 48, "magnetic_order": "none"}, "notes_on_the_results": {"notes": ["The bands are r²SCAN's, corrected by a fit to HSE06's own levels at 43 k-points. Near the edges the fit misses a point that is left out of it by about 4 meV, on average.", "The bands have a gap of 0.85 eV, against a gap of 0.30 eV in r²SCAN with spin–orbit coupling. HSE06 was made self-consistent on a thin k-mesh, which can widen a narrow gap by about 0.05 eV.", "Within 0.3 eV of their top, the valence bands have maxima at Γ (one valley), at the zone-boundary point k = (1, 0, 0) (one valley, 0.17 eV lower) and at Γ (one valley, 0.30 eV lower). Here k is in the reciprocal axes of the conventional cell. Valleys with a barrier of under 15 meV between them count as one.", "The undoped crystal's own electrons and holes change the coefficient by 10 μV/K or more up to 10¹⁸ per cm³ at 900 K, and the second set's often at heavier doping and lower temperature too. Those values hang on the gap, and on giving electrons and holes the same relaxation time.", "The undoped values hang on the gap, and the coefficient above all on the assumption that electrons and holes have the same relaxation time. At 600 K they hold only for a perfect crystal, since a real one's defects can outnumber so few carriers. At 300 K the gap is too wide for the sums to give them.", "The highest power factor is sought among the dopings of 10¹⁷ to 10²¹ per cm³ that give the coefficient the carriers' own sign, and leave the Fermi level within 0.5 eV of the gap. At 300 K its coefficient is under 100 μV/K in size, so the carriers' own conduction of heat would leave a poor thermoelectric."]}, "run_times": {"this_property": ["r²SCAN+SOC single point with band energies, 7 runs (8 atoms, 96 k-points): from 12 s (bands at 8 k-points) to 46 s (bands at 119 k-points) on 16 vCPUs, summing to 2.8 min.", "Gaussian-process model of a hybrid's correction to the bands, 3 runs: 1 to 3 s each on 4 vCPUs (AMD EPYC), summing to 6 s.", "HSE06+SOC single point with band energies, 2 runs (8 atoms, 16 k-points, light settings): 1.9 min (bands at 16 k-points) and 2.1 min (bands at 20 k-points) on 16 vCPUs (AMD EPYC).", "BoltzTraP2, band interpolation and Boltzmann transport (8 atoms, 10 bands, 275 irreducible k-points): 16 s on 4 vCPUs (AMD EPYC).", "BoltzTraP2, band interpolation and search for valleys (8 atoms, 10 bands, 275 irreducible k-points): 13 s on 4 vCPUs (AMD EPYC).", "Together these used 1.8 vCPU-hours."]}}